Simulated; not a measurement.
{"formula": "Co2VGa", "space_group": "Fm-3m", "property": "relaxed structure and formation energy", "method": {"name": "r²SCAN", "program": "dft", "known_error": "On magnetic metals in our tests, it missed measured formation enthalpies by 0.08 eV per atom and volumes by 2% on average."}, "notes": ["A learned potential took the relaxation's first steps, and DFT finished it. No distortion of lower symmetry was looked for, except any that an order of spins or orbitals brings, so the crystal may be unstable against one.", "The hull is built from a list of measured and predicted phases of these elements, in the same method. Most of those were relaxed by a learned potential and then loosely by DFT, which in a few left the potential's cell as it was.", "In our tests the cohesive energies of 22 transition metals missed by 0.4 eV per atom on average, and a compound carries its elements' errors in proportion.", "The states at the Fermi level are averaged over about 0.1 eV.", "Our list of phases has no other structure of this formula, so none was compared.", "r²SCAN puts the magnetic metals Cr, Fe and Co too low in energy beside many of their compounds, so one that has been made can seem unstable, most of all where that element is among its competing phases. In our tests, the formation energies of CoSb, Co₂P, Zr₂Co, HfCo₂, FeGe, FeSi and Cr₃Si lay about 0.1 to 0.2 eV per atom above measured ones, but those of Pt's alloys with Cr or Fe (CrPt₃, FePt, FePt₃ and Fe₃Pt) lay about as far below.", "r²SCAN can give a metal moments that are too large, or that the real one lacks, and can choose the wrong order."], "structure": {"cell": {"a": 5.718}, "sites": [["Co", "8c", 0.25, 0.25, 0.25], ["V", "4a", 0, 0, 0], ["Ga", "4b", 0.5, 0.5, 0.5]], "relaxed_in": "r²SCAN", "before_relaxation": {"source": "a measured one from the Crystallography Open Database", "space_group": "Fm-3m", "cell": {"a": 5.782}, "sites": [["Co", "8c", 0.25, 0.25, 0.25], ["V", "4a", 0, 0, 0], ["Ga", "4b", 0.5, 0.5, 0.5]]}}, "values": {"formation_energy_eV_per_atom": -0.318, "energy_above_hull_meV_per_atom": 0, "cohesive_energy_eV_per_atom": 4.56, "band_gap_eV": 0.0, "states_at_fermi_level_per_eV_per_atom": 0.28, "unenhanced_sommerfeld_coefficient_mJ_per_K2_per_mol_of_atoms": 0.65, "density_g_per_cm3": 8.47, "volume_Å3_per_atom": 11.69, "magnetic_order": "ferromagnetic", "kind_of_order_is_decided_in_this_method": true, "net_moment_μB_per_formula_unit": 2.0, "dimensions_of_bonding": 3, "is_polar": false, "nearest_neighbours_Å": {"Co–Ga": 2.48, "Co–V": 2.48}, "neighbours": {"Co": "4 Ga at 2.48 Å, 4 V at 2.48 Å and 6 Co at 2.86 Å", "V": "8 Co at 2.48 Å and 6 Ga at 2.86 Å", "Ga": "8 Co at 2.48 Å and 6 V at 2.86 Å"}, "lowest_mixture_of_other_formulas": [{"formula": "VCo4Ga3", "space_group": "I4/mmm", "share_of_atoms": 0.667, "formation_energy_eV_per_atom": -0.248, "structure_is_from": "Alexandria"}, {"formula": "VCo", "space_group": "Pm-3m", "share_of_atoms": 0.333, "formation_energy_eV_per_atom": -0.155, "structure_is_from": "the Materials Project"}], "energy_above_that_mixture_meV_per_atom": -101}, "measured": ["Measured at an unlisted temperature: a = 5.782 Å (Dopovidi Akademii Nauk Ukrains'koi RSR, page 1329, 1962; COD 1524871). The relaxed volume is 3.3% smaller.", "The measured enthalpy of formation is −0.294 eV per atom, at 298 K, by direct synthesis calorimetry, taken here to be of the form with space group Fm-3m (Yin et al., 2013).", "The measured magnetic order is ferromagnetic, at 2 K, by magnetometry, on a single crystal (Manna et al., arXiv:1712.10174, 2017).", "The measured net moment is 2 μB per formula unit, at 2 K, by magnetometry, on a single crystal (Manna et al., arXiv:1712.10174, 2017).", "The measured Curie temperature is about 350 K, by differential scanning calorimetry, on a polycrystal (Yu et al., Materials, 2022).", "The measured anomalous Hall conductivity is 95 S/cm, in size, the intrinsic part, with the magnetisation along [001], from 2 to 250 K, from the anomalous Hall resistivity's scaling, on a single crystal (Manna et al., arXiv:1712.10174, 2017).", "Another published value of the anomalous Hall conductivity is 56.6 S/cm, in size, the intrinsic part, from 60 to 300 K, from scaling of the Hall resistivity, on a polycrystal (Yu et al., Materials, 2022).", "A measured enthalpy of formation is usually for about 298 K, and from the elements in their standard states. It includes zero-point motion and the heat that the compound and its elements take up from 0 K, which a calculated formation energy leaves out.", "A real order can be non-collinear, or repeat over a longer distance than any of the few arrangements that are calculated.", "A measured moment includes the orbital part, which a calculation without spin–orbit coupling leaves out.", "Measured: formation enthalpy -113 kJ/mol (at 298 K, by direct synthesis calorimetry).", "Measured: formation enthalpy -113.6 kJ/mol (powder, 298 K, high-temperature direct synthesis calorimetry).", "Measured: saturation moment per atom 0.48 μB (L2_1 Heusler).", "Measured: saturation moment per atom 0.48 μB.", "Measured: volume 12.08 Å³/atom (diffraction)."], "notes_on_the_results": {"notes": ["The formation energy is relative to ferromagnetic fcc Co (lower in r²SCAN than its usual form), bcc V and α-Ga.", "The relaxed crystal is itself among the listed phases, one from the Materials Project, and the Materials Project or the COD lists a sample in its space group.", "Its electrons could fill whole bands, but these overlap the next by at least 0.85 eV."]}, "run_times": {"relaxation_and_ground_state": ["r²SCAN single point, 12 runs: from 2 s (4 atoms, 1,024 k-points, light settings) to 56 s (16 atoms, 432 k-points, spin-polarised) on 4 vCPUs, summing to 4.3 min.", "r²SCAN relaxation (4 atoms, 9×9×9 k-mesh, spin-polarised, 4 steps): 36 s on 4 vCPUs (Intel Xeon Platinum 8488C).", "r²SCAN relaxation, 4 runs (spin-polarised): from 21 s (4 atoms, 17×17×17 k-mesh, 4 steps) to 41 s (16 atoms, 196 k-points, 5 steps) on 16 vCPUs (AMD EPYC), summing to 1.8 min.", "r²SCAN single point with band energies, 2 runs (4 atoms, 17×17×17 k-mesh, spin-polarised): 24 s (bands at 145 k-points) and 44 s (bands at 5 k-points) on 4 vCPUs.", "Together these used 53 vCPU-minutes."]}}